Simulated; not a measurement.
{"series": "O in place of N at the dislocations of AlN", "what_changes": "the dislocation", "about": "These values are gathered from the members' own records, and the series may have further members that aren't given here. A pair of members is compared in the methods that have both. The methods disagree on it if two put it in opposite orders, each by more than any stated margin, and it's otherwise too close to tell if one is within that margin. Signs are counted likewise. A percentage is null where the mean size is within the margin. Agreement between methods doesn't show that they're right.", "quantities": [{"quantity": "the binding energy at the best place found, with the Fermi level at mid-gap unless a note says otherwise, in eV (positive for attraction)", "methods_and_checks": ["Plane-wave PAW DFT, on periodic arrays of dislocations 1 to 4 nm apart. r²SCAN relaxed the structures, and the other methods are single points. This kind of calculation missed its small check against measurements. In Si, r²SCAN binds neutral O 44% and neutral B 90% more strongly than measured, and neutral Au 53% more weakly, though measurements average over sites. A weaker check of sites, mostly against images of nitride alloys, passed with 9 of 10: in eight cases in GaN, AlN and diamond (four from one experiment) r²SCAN puts the solute on the observed side of the core, as its size alone would, and in GaN it picks the dislocation that gathers more Al, but not the one that gathers more Mg. Binding energies in other hosts, and the charge levels, are unchecked."], "members": [{"member": "perfect basal screw dislocation (shuffle set)", "note": "Its charge is +1 at the core and +1 in the perfect crystal.", "r²SCAN": 0.6, "HSE06": 0.59, "dielectric-dependent r²SCAN hybrid": 0.69}, {"member": "threading edge (a-type) dislocation (4 ring)", "note": "Its charge is +1 at the core and +1 in the perfect crystal. Its record lists doubts.", "r²SCAN": 1.35, "HSE06": 1.33, "dielectric-dependent r²SCAN hybrid": 1.5}, {"member": "threading screw (c-type) dislocation", "note": "Its charge is +1 at the core and +1 in the perfect crystal.", "r²SCAN": 1.6, "HSE06": 1.61, "dielectric-dependent r²SCAN hybrid": 1.7}, {"member": "threading mixed (a+c) dislocation", "note": "Its charge is +1 at the core and +1 in the perfect crystal. Its record lists doubts.", "r²SCAN": 1.67, "HSE06": 1.66, "dielectric-dependent r²SCAN hybrid": 1.75}], "agreement": {"margin": 0.03, "all methods": {"on_each_member's_sign": {"agree": 4, "disagree": 0}, "on_each_pair's_order": {"agree": 6, "disagree": 0}}, "HSE06 against r²SCAN": {"on_each_member's_sign": {"agree": 4, "disagree": 0}, "on_each_pair's_order": {"agree": 6, "disagree": 0}, "mean_difference": -0.0075, "mean_absolute_difference_as_percent_of_the_mean_size": 1.0, "mean_absolute_difference_in_changes_between_members_as_percent_of_their_mean_size": 2.6}, "dielectric-dependent r²SCAN hybrid against r²SCAN": {"on_each_member's_sign": {"agree": 4, "disagree": 0}, "on_each_pair's_order": {"agree": 6, "disagree": 0}, "mean_difference": 0.105, "mean_absolute_difference_as_percent_of_the_mean_size": 8.0, "mean_absolute_difference_in_changes_between_members_as_percent_of_their_mean_size": 6.4}}}]}